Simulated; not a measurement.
{"formula": "Fe2ScF9", "space_group": "P-3m1", "property": "refractive index and optical absorption", "method": {"name": "r²SCAN+U by independent particles, moved to HSE06's gap, without excitons, local fields, phonons or spin–orbit coupling", "program": "dft", "known_error": "We have no test on magnets, and in our tests on 54 other crystals with direct gaps over 1.2 eV, it missed the refractive index measured below the gap by 3% on average."}, "notes": ["In a magnet one shift for all transitions is crude, and those within an ion's own shell, which colour many such crystals, are missing.", "The onsets share the error of HSE06's gap. In our tests on 44 magnetic insulators of 3d metals, HSE06 missed the measured gap, mostly an edge of absorption, by 0.7 eV on average, and was usually too wide.", "The remaining notes are on the crystal's structure and ground state.", "In our tests on five chlorides and bromides, the gap in r²SCAN with a U was up to 1.5 eV too narrow. We have tested no fluoride, whose gap may be several eV too narrow.", "r²SCAN+U can choose the wrong magnetic order, or give one to a crystal that really has none."], "values": {"refractive_index_at_long_wavelengths": 1.49, "electronic_permittivity": 2.21, "refractive_index_at_589_nm": 1.5, "birefringence_at_long_wavelengths": 0.0, "birefringence_at_589_nm": 0.0, "abbe_number": 40, "onset_of_direct_absorption_at_1_per_μm_eV": 5.73, "onset_above_band_gap_eV": 0.02, "onset_of_direct_absorption_at_10_per_μm_eV": 5.87, "direct_absorption_at_589_nm_per_μm": 0, "efficiency_of_an_ideal_solar_cell_0.5_μm_thick_by_direct_absorption_percent": 0.0}, "structure": {"cell": {"a": 5.535, "c": 6.786}, "sites": [["Fe", "2d", "1/3", "2/3", 0.3394], ["Sc", "1a", 0, 0, 0], ["F", "3f", 0.5, 0, 0.5], ["F", "6i", 0.1702, 0.8298, 0.1729]], "relaxed_in": "r²SCAN+U (U = 2.5 eV on Fe)", "starting_structure": "a calculated one, made by putting other elements into a structure from the Materials Project or the Crystallography Open Database and relaxing it with the learned potential PET-OMat"}, "ground_state": {"method": "r²SCAN+U", "program": "dft", "energy_above_hull_meV_per_atom": 12, "magnetic_order": "antiferromagnetic"}, "notes_on_the_results": {"notes": ["Every transition is moved up by 1.33 eV, which makes the least direct gap 5.71 eV, as in HSE06. That is also its band gap, to within 0.02 eV.", "The transition across r²SCAN+U's least direct gap, at A, is weak: its Kane energy 2|p|²/m is 0.10 eV, as a mean over polarisations (0.15 across c and 0.01 along c). Several states lie at each end, and the Kane energy is summed over those at one end. The first transition at that point whose mean Kane energy is 1 eV or more lies 1.07 eV higher.", "The polarisations' onsets lie close together: their spread, from where one reaches 1 per μm to where all do, is 0.07 eV.", "Up to 13 eV, the mean ε₂, smoothed, has peaks of 4.6 at 6.8 eV, 0.74 at 7.6 eV, 3.4 at 9.6 eV and 1.7 at 11.3 eV."]}, "run_times": {"this_property": ["HSE06 single point with band energies (12 atoms, 36 k-points, bands at 3 k-points, spin-polarised): 42 s on 16 vCPUs (AMD EPYC).", "r²SCAN+U single point with independent-particle optics, 2 runs (12 atoms, 288 k-points, spin-polarised): 69 s (1 k-point for the optics, 37 empty bands) and 9.7 min (54 empty bands) on 4 vCPUs (AMD EPYC).", "Together these used 55 vCPU-minutes."]}}